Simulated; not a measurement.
{"series": "Rh on Si's site in Si, at each charge, as a scatterer of heat", "what_changes": "the charge", "about": "These values are gathered from the members' own records, and the series may have further members that aren't given here. A pair of members is compared in the methods that have both. The methods disagree on it if two put it in opposite orders, each by more than any stated margin, and it's otherwise too close to tell if one is within that margin. Signs are counted likewise. A percentage is null where the mean size is within the margin. Agreement between methods doesn't show that they're right.", "quantities": [{"quantity": "the thermal resistivity that 1e20 defects per cm³ add at 300 K, in m K/kW", "methods_and_checks": ["Each value is from VASP's force constants in that method, our T-matrix for one defect, and phono3py's Boltzmann equation, with our own sum over the three lowest branches. HSE06 and PBEsol take part of their force constants from r²SCAN, so the three aren't independent. Scattering by free carriers is left out, and for dopants that give them the measured added resistivity is typically four times r²SCAN's. For other impurities r²SCAN's is typically off by a factor of 1.6, either way. Both missed our pass mark of 1.5. Defects nearly always lower the conductivity, so the tally of signs says little here."], "members": [{"member": "a charge of +1", "r²SCAN": 7.64, "HSE06": 7.37, "PBEsol": 8.47}, {"member": "a charge of 0", "note": "It's rough in r²SCAN and PBEsol, for a reason that its own record gives.", "r²SCAN": 15.9, "PBEsol": 16.4}, {"member": "a charge of −1", "note": "It's rough in r²SCAN, for a reason that its own record gives.", "r²SCAN": 17.0}], "agreement": {"all methods": {"on_each_member's_sign": {"agree": 2, "disagree": 0}, "on_each_pair's_order": {"agree": 1, "disagree": 0}}, "PBEsol against r²SCAN": {"on_each_member's_sign": {"agree": 2, "disagree": 0}, "on_each_pair's_order": {"agree": 1, "disagree": 0}, "mean_difference": 0.665, "mean_absolute_difference_as_percent_of_the_mean_size": 5.6, "mean_absolute_difference_in_changes_between_members_as_percent_of_their_mean_size": 4.0}}}, {"quantity": "the fall in the conductivity, as a mean over directions, at 300 K with 1e20 defects per cm³, in per cent", "methods_and_checks": ["Each value is from VASP's force constants in that method, our T-matrix for one defect, and phono3py's Boltzmann equation, with our own sum over the three lowest branches. HSE06 and PBEsol take part of their force constants from r²SCAN, so the three aren't independent. Scattering by free carriers is left out, and for dopants that give them the measured added resistivity is typically four times r²SCAN's. For other impurities r²SCAN's is typically off by a factor of 1.6, either way. Both missed our pass mark of 1.5. Defects nearly always lower the conductivity, so the tally of signs says little here."], "members": [{"member": "a charge of +1", "r²SCAN": 54.8, "HSE06": 55.2, "PBEsol": 51.9}, {"member": "a charge of 0", "note": "It's rough in r²SCAN and PBEsol, for a reason that its own record gives.", "r²SCAN": 71.6, "PBEsol": 67.7}, {"member": "a charge of −1", "note": "It's rough in r²SCAN, for a reason that its own record gives.", "r²SCAN": 73.0}], "agreement": {"margin": 1.0, "all methods": {"on_each_member's_sign": {"agree": 2, "disagree": 0}, "on_each_pair's_order": {"agree": 1, "disagree": 0}}, "PBEsol against r²SCAN": {"on_each_member's_sign": {"agree": 2, "disagree": 0}, "on_each_pair's_order": {"agree": 1, "disagree": 0}, "mean_difference": -3.4, "mean_absolute_difference_as_percent_of_the_mean_size": 5.4, "mean_absolute_difference_in_changes_between_members_as_percent_of_their_mean_size": 6.0}}}, {"quantity": "the guest's mean stiffness against being moved alone, as a change in per cent from that of the atom that it replaces", "methods_and_checks": ["Each value is from VASP's force constants in that method, our T-matrix for one defect, and phono3py's Boltzmann equation, with our own sum over the three lowest branches. HSE06 and PBEsol take part of their force constants from r²SCAN, so the three aren't independent. Scattering by free carriers is left out, and for dopants that give them the measured added resistivity is typically four times r²SCAN's. For other impurities r²SCAN's is typically off by a factor of 1.6, either way. Both missed our pass mark of 1.5."], "members": [{"member": "a charge of +1", "r²SCAN": 3.0, "HSE06": -3.0, "PBEsol": 9.0}, {"member": "a charge of 0", "note": "It's rough in r²SCAN and PBEsol, for a reason that its own record gives.", "r²SCAN": 5.0, "PBEsol": 10.0}, {"member": "a charge of −1", "note": "It's rough in r²SCAN, for a reason that its own record gives.", "r²SCAN": 15.0}], "agreement": {"margin": 2.0, "all methods": {"on_each_member's_sign": {"agree": 1, "disagree": 1}, "on_each_pair's_order": {"agree": 0, "disagree": 0, "too_close_to_tell": 1}}, "PBEsol against r²SCAN": {"on_each_member's_sign": {"agree": 2, "disagree": 0}, "on_each_pair's_order": {"agree": 0, "disagree": 0, "too_close_to_tell": 1}, "mean_difference": 5.5, "mean_absolute_difference_as_percent_of_the_mean_size": 137.5, "mean_absolute_difference_in_changes_between_members_as_percent_of_their_mean_size": null}}}]}